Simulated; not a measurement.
{"formula": "AgIn2PSe2", "space_group": "I-4m2", "property": "point defect", "of": {"defect": "P vacancy"}, "method": {"name": "HSE06 supercell at one k-point, with the atoms held where r²SCAN+rVV10 left them after a search in PBEsol, and corrected for its size", "program": "VASP 6.6.1, with our DFT code for the band gap and the permittivities, and pydefect 0.10.1 for the correction", "known_error": "Seven anion vacancies' levels were 0.5 eV from measured ones on average."}, "notes": ["A shallow level's depth isn't the hybrid's own, since the model takes its mass and permittivity from the study in r²SCAN.", "The remaining notes are on the crystal's structure and ground state.", "r²SCAN+rVV10 puts Cu's and Ag's filled d levels too high, so such a compound's gap is typically 0.6 to 1.1 eV too narrow, and can close."], "caution": "Some of these results are doubtful; see the notes after them.", "values": {"host_band_gap_eV": 0.86, "stable_charges": [1, 0], "further_charges_may_be_stable": true, "transition_levels": [{"charges": "+1/0", "above_valence_band_eV": 0.85, "below_conduction_band_eV": 0.01, "kind": "shallow donor"}]}, "structure": {"cell": {"a": 4.18, "c": 18.456}, "sites": [["Ag", "2a", 0, 0, 0], ["In", "4e", 0, 0, 0.3289], ["P", "2c", 0, 0.5, 0.25], ["Se", "4f", 0, 0.5, 0.5865]], "relaxed_in": "r²SCAN+rVV10", "starting_structure": "a calculated one, made by putting other elements into a structure from the Materials Project or the Crystallography Open Database and relaxing it with the learned potential PET-OMat"}, "ground_state": {"method": "r²SCAN+rVV10", "program": "our DFT code", "energy_above_hull_meV_per_atom": 16, "magnetic_order": "none"}, "notes_on_the_results": {"notes": ["Charges from +3 to −3 were calculated, in a supercell of 54 atoms whose images lie 12.5 Å apart. There, at one mean-value k-point, away from Γ, VASP relaxed 18 defect structures with PBEsol, and then, with r²SCAN+rVV10, the best at each charge that the defect held. A relaxation stops, often at its first step in the second functional, once it is predicted to gain under 4 meV more in the first or 8 meV in the second, and that gain is counted. One that runs out of steps may have up to 50 meV left. The size correction (after Kumagai and Oba) uses a static permittivity of 10.1 to 11.3 by axis, from our DFT code's perturbation theory with r²SCAN. That functional gives this crystal a direct gap of only 0.37 eV, so the permittivity is a rough one, from a coarse k-mesh that avoids the points of high symmetry.", "VASP then ran HSE06 on four of the defect's structures and on the perfect cell, with the atoms held. Those are the states that were stable in r²SCAN or might become so, and the hybrid hasn't tested any other charge. The valence-band top is the perfect cell's highest level, moved by r²SCAN's step from its k-point to the true top, and the gap of 0.9 eV is HSE06's by our DFT code.", "As the Fermi level rises through the gap, the defect's charge goes from +1 to 0. (+1/0) is shallow: no deeper state of its electron was found, and a hydrogen-like model with a calculated band mass of 0.088 free-electron masses binds it by roughly 0.01 eV. No negative state was found to be stable in the gap (though the crossing (+1/−1) lies only 0.02 eV inside the conduction band).", "Counting from the valence-band top, the study from r²SCAN+rVV10's energies, in the same gap, has (+1/−1) at 0.75 eV.", "At a charge of +1, its 4 nearest In (at first 2.55 Å away) move by up to 0.9 Å outwards and 0.5 Å inwards.", "The study in r²SCAN has these doubts, which the hybrid hasn't tested. With the Fermi level at the valence-band top, Se on P's site and a distant vacancy of Se together cost 0.7 eV less, so there this vacancy may turn into such a pair."]}, "run_times": {"this_property": ["Our DFT code, r²SCAN single point, 2 runs (6 atoms): 8 s (64 k-points) and 12 s (243 k-points) on 4 vCPUs (AMD EPYC).", "Our DFT code, r²SCAN single point with band energies, 4 runs (6 atoms): from 8 s (147 k-points, bands at 4 k-points) to 20 s (144 k-points, bands at 92 k-points) on 4 vCPUs (AMD EPYC), summing to 49 s.", "Our DFT code, HSE06 single point, 2 runs (6 atoms, 147 k-points): 35 to 42 s each on 16 vCPUs (AMD EPYC).", "Our DFT code, r²SCAN DFPT permittivity and Born charges with their ground state (6 atoms, 64 k-points): 3.1 min on 4 vCPUs (AMD EPYC).", "Our DFT code, r²SCAN DFPT Γ-point phonons with their ground state (6 atoms, 64 k-points): 12 min on 4 vCPUs (AMD EPYC).", "pydefect, finite-size charge corrections, 22 runs: 2 to 3 s each on 4 vCPUs, summing to 49 s.", "Its runs, timed or not, include those on the perfect crystal, and the semilocal search for the defect's structures."]}}